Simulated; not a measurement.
{"formula": "Zr5Si3", "space_group": "P6_3/mcm", "property": "surface energy and work function", "of": {"face": "(0 0 0 1)", "terminations": ["Zr3Si3, with 2 Zr at 1.39 Å beneath it as cut", "2 Zr, with Zr3Si3 at 1.39 Å beneath it as cut"]}, "method": {"name": "r²SCAN on a slab", "program": "dft", "known_error": "In our r²SCAN tests, work functions were 0.2 eV too low on average and up to 0.7 (37 faces of 16 crystals), and five elements' mean surface energies within 21% of measurement; compounds' are untested."}, "notes": ["The surface stress is rough: in our test on one face of a metal, it went from 0.8 to 1.9 N/m with the mesh and the thickness.", "The cut breaks 25.3 Zr–Zr (2.79 to 3.45 Å) and 21.7 Zr–Si (2.84 to 2.99 Å) bonds per nm², for the two new faces together.", "The slab's two sides differ, so its energy and stress are their means, and any pair of numbers is in the order of the terminations.", "The slab is bare and stoichiometric. A learned potential (PET-OMat) chose its cut and starting positions, from which r²SCAN relaxed it, with its middle held. A reconstruction may have been missed, and no other thickness was tried."], "values": {"mean_surface_energy_J_per_m2": 1.88, "work_function_eV": [4.0, 2.84], "mean_tensile_surface_stress_averaged_over_directions_N_per_m": 1.8, "outer_atoms_move_out_from_slab_middle_A": [{"Zr": -0.14, "Si": -0.04}, {"Zr": -0.05}]}, "structure": {"cell": {"a": 7.997, "c": 5.573}, "sites": [["Zr", "4d", "1/3", "2/3", 0], ["Zr", "6g", 0.2543, 0, 0.25], ["Si", "6g", 0.6112, 0, 0.25]], "relaxed_in": "r²SCAN", "starting_structure": "a measured one from the Crystallography Open Database", "slab": {"atoms": 32, "thickness_A": 11.1, "surface_cell": {"a": 8.0, "b": 8.0, "gamma": 120.0}}}, "ground_state": {"method": "r²SCAN", "program": "dft", "energy_above_hull_meV_per_atom": 22, "magnetic_order": "none"}, "notes_on_the_results": {"notes": ["Another cut of this face gives 1.89 J/m²."]}, "run_times": {"this_property": ["The learned potential PET-OMat, screening and relaxations of candidate slabs, 3 runs (at most 112 atoms): from 47 s (1 face) to 2.4 min (11 faces) on 16 vCPUs, summing to 4.2 min.", "r²SCAN relaxation in a fixed cell, 5 runs (cell with vacuum): from 2.1 min (32 atoms, 25 k-points, 5 steps) to 16 min (48 atoms, 20 k-points, 6 steps) on 16 vCPUs, summing to 38 min.", "r²SCAN single point, 9 runs: from 7 s (16 atoms, 588 k-points) to 2.0 min (48 atoms, 42 k-points, cell with vacuum) on 16 vCPUs (AMD EPYC), summing to 8.3 min.", "Together these used 14 vCPU-hours.", "These runs were for 5 cuts of its faces together."]}}